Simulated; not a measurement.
{"formula": "Li2Se", "space_group": "Fm-3m", "property": "relaxed structure and ground state", "method": {"name": "r²SCAN0", "program": "dft", "in_general": "The crystal is relaxed with density functional theory in a plane-wave PAW code, using r²SCAN0, a hybrid of r²SCAN with a quarter of exact exchange, with spin. DFT starts from a learned potential's guess (PET-MAD or PET-OMat) where that lies near the starting structure, and from the starting structure too where the guess goes far. A few collinear magnetic orders are tried wherever a moment survives, and the relaxation keeps the starting symmetry unless such an order lowers it. All this is at 0 K, for perfectly ordered crystals, without zero-point energy, spin–orbit coupling, a Hubbard U or long-range dispersion forces. Here r²SCAN relaxes each crystal first and searches its magnetic orders. r²SCAN0 then relaxes it again on a coarser k-mesh, and its energy is corrected to the usual mesh by the change that r²SCAN shows between the two. In HSE06, where we tested it, that leaves an error of about 2 meV per atom in an insulator, and up to 20 in a metal. Where both functionals give a crystal no moments and a gap of over 0.15 eV, and r²SCAN shows that the coarser mesh displaces its structure, that is corrected in the same way."}, "values": {"volume_Å3_per_atom": 17.72, "density_g_per_cm3": 2.9, "formation_energy_eV_per_atom": -1.504, "band_gap_eV": 4.78, "least_direct_gap_eV": 5.48, "magnetic_order": "none"}, "structure": {"cell": {"a": 5.969}, "sites": [["Li", "8c", 0.25, 0.25, 0.25], ["Se", "4a", 0, 0, 0]], "relaxed_in": "r²SCAN0", "starting_structure": "a measured one from the Crystallography Open Database", "before_relaxation": {"space_group": "Fm-3m", "cell": {"a": 6.005}, "sites": [["Li", "8c", 0.25, 0.25, 0.25], ["Se", "4a", 0, 0, 0]]}}, "measured": ["Measured at an unlisted temperature: a = 6.005 Å (Zintl et al., Zeitschrift für Elektrochemie und angewandte physikalische Chemie 40, 588, 1934; COD 1011373). Cells that old were often given in kX units, and so may be 0.2% too short. The relaxed volume is 1.8% smaller."], "notes_on_the_results": {"notes": ["Relaxed Li₂Se: space group Fm-3m, 3 atoms in the primitive cell, 17.72 Å³ per atom, 2.90 g/cm³", "Neighbours: Li has 4 Se at 2.58 Å [LiSe₄ tetrahedron]. Se has 8 Li at 2.58 Å [SeLi₈ cube]. The shortest Li–Li distance is 2.98 Å.", "Formation energy: −1.504 eV per atom, from bcc Li (space group Im-3m) and trigonal Se (space group P3_121).", "Magnetism: no moments.", "r²SCAN had relaxed the crystal to 17.86 Å³ per atom.", "Band gap (r²SCAN0): 4.78 eV, indirect, from Γ to X. The least direct gap is 5.48 eV, at Γ. On this structure r²SCAN's gap is 3.47 eV, and its least direct gap is 4.14 eV."]}, "run_times": {"this_calculation": ["r²SCAN single point, 4 runs (3 atoms): from 4 s to 7 s (both of those: 9×9×9 k-mesh) on 4 vCPUs (Intel Xeon), summing to 22 s.", "r²SCAN relaxation (3 atoms, 6×6×6 k-mesh, 2 steps): 4 s on 4 vCPUs (Intel Xeon).", "r²SCAN0 relaxation (3 atoms, 4×4×4 k-mesh, 4 steps): 4 s on 16 vCPUs (AMD EPYC).", "r²SCAN single point with band energies, 2 runs (3 atoms, 6×6×6 k-mesh): 3 s (bands at 6 k-points) and 5 s (bands at 46 k-points) on 4 vCPUs (Intel Xeon).", "r²SCAN0 single point with band energies (3 atoms, 5×5×5 k-mesh, bands at 2 k-points): 6 s on 16 vCPUs (Intel Xeon).", "Together these used 4.9 vCPU-minutes."]}}